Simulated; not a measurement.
{"formula": "BiSnTaO6", "space_group": "P-31c", "property": "electric field gradients and quadrupole couplings", "method": {"name": "r²SCAN", "program": "dft", "known_error": "In our tests on 74 crystals, 83 quadrupole couplings of various elements lay typically 10% from the measured ones, and within 25% four times in five, though small ones can be far off."}, "notes": ["The gradients are for atoms at rest. Vzz is the tensor's principal value of largest size. A coupling is the size of eQVzz/h, for the isotope's tabulated quadrupole moment Q (Stone, IAEA, INDC(NDS)-0833, 2021, and for Bi arXiv:2503.19488). The gradients are calculated with harder PAW data than usual, which can change the gradients at elements other than Bi by about a tenth.", "Spin–orbit coupling is left out, which can move the gradients at and beside Bi, Sn and Ta. In our tests it moved some heavy elements' by next to nothing, and Bi's in Bi₂Se₃ by over half.", "The remaining notes are on the crystal's structure and ground state.", "With spin–orbit coupling a gap in r²SCAN is usually too narrow, so it needn't be nearer the real one than the gap without."], "caution": "Some of these results are doubtful; see the notes after them.", "structure": {"cell": {"a": 5.369, "c": 9.865}, "sites": [["Bi", "2b", 0, 0, 0], ["Sn", "2c", "1/3", "2/3", 0.25], ["Ta", "2d", "2/3", "1/3", 0.25], ["O", "12i", 0.0097, 0.3707, 0.6392]], "relaxed_in": "r²SCAN", "starting_structure": "a calculated one from the Alexandria database"}, "values": {"sites": {"Bi": {"Vzz_1e21_V_per_m2": -3.95, "asymmetry": 0.0, "Vzz_axis": "along c", "isotope": "209Bi", "quadrupole_coupling_size_MHz": 40.3, "highest_NQR_line_MHz": 6.71}, "Sn": {"Vzz_1e21_V_per_m2": 4.16, "asymmetry": 0.0}, "Ta": {"Vzz_1e21_V_per_m2": 10.9, "asymmetry": 0.0, "isotope": "181Ta", "quadrupole_coupling_size_MHz": 833, "highest_NQR_line_MHz": 178}, "O": {"Vzz_1e21_V_per_m2": -4.67, "asymmetry": 0.94, "isotope": "17O", "quadrupole_coupling_size_MHz": 2.89, "highest_NQR_line_MHz": 0.772}}}, "ground_state": {"method": "r²SCAN", "program": "dft", "energy_above_hull_meV_per_atom": 87, "magnetic_order": "none"}, "notes_on_the_results": {"notes": ["By Löwdin's projections, Bi's p orbital along the axis of Vzz holds 0.49 electrons, and the two across it 0.47 each on average. These counts move charge from anions to cations, so they compare only between sites with like neighbours, and to about 0.03 electron. In our tests an imbalance of under 0.2 electron followed the gradient poorly.", "Where the asymmetry is near 1, Vzz's sign and axis say little.", "The remaining notes are on the crystal's structure and ground state.", "Without spin–orbit coupling, a wide gap in r²SCAN of an oxide of Bi is typically within about 10% of the measured edge of absorption."]}, "run_times": {"this_property": ["r²SCAN single point with electric field gradients (18 atoms, 196 k-points, 800 eV cutoff): 30 s on 4 vCPUs (AMD EPYC).", "r²SCAN single point (18 atoms, 196 k-points): 19 s on 4 vCPUs (AMD EPYC).", "Together these used 3.3 vCPU-minutes."]}}